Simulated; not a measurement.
{"formula": "C4H6N3NaO6", "space_group": "P2_1/c", "property": "spin–orbit splittings at the band edges", "method": {"name": "r²SCAN with spin–orbit coupling", "program": "dft", "known_error": "In our tests on 11 semiconductors with no atom heavier than tellurium, r²SCAN's split-off energies were typically 5% under the measured ones (in Carrier and Wei, arXiv:cond-mat/0403409), while its gaps are usually too narrow, and its spin splittings have had only one test against measurement (Sakano et al., arXiv:1205.3005)."}, "notes": ["The bands, and so the gap, were made self-consistent with spin–orbit coupling, with no atom moved.", "The crystal has an inversion, which with time reversal keeps every level twofold, so no band's spins are split.", "Coordinates of k are in the reciprocal axes of the conventional cell.", "The remaining notes are on the crystal's structure and ground state.", "The gap in r²SCAN+rVV10 is typically 20 to 30% too narrow, by our tests."], "values": {"r²SCAN_gap_without_the_coupling_eV": 4.17, "r²SCAN_gap_with_the_coupling_eV": 4.17, "valence_top_at": "Γ", "conduction_bottom_at": "zone-boundary point k = (0.5, 0, 0)", "valence_spin_splitting_meV": 0, "valence_spin_splitting_coefficient_α_eV_Å": 0, "conduction_spin_splitting_meV": 0, "conduction_spin_splitting_coefficient_α_eV_Å": 0}, "structure": {"cell": {"a": 6.653, "b": 10.549, "c": 12.77, "beta": 117.55}, "sites": [["Na", "4e", 0.2448, 0.0707, 0.4967], ["C", "4e", 0.2354, 0.1403, 0.9112], ["C", "4e", 0.2495, 0.1211, 0.0294], ["C", "4e", 0.2676, 0.0102, 0.0944], ["C", "4e", 0.2782, 0.6258, 0.5699], ["O", "4e", 0.158, 0.5444, 0.1275], ["O", "4e", 0.224, 0.2511, 0.8752], ["O", "4e", 0.2387, 0.0413, 0.8549], ["O", "4e", 0.2614, 0.6536, 0.4658], ["O", "4e", 0.2993, 0.706, 0.6431], ["O", "4e", 0.3455, 0.5945, 0.9061], ["N", "4e", 0.2436, 0.2201, 0.0936], ["N", "4e", 0.2571, 0.1689, 0.1903], ["N", "4e", 0.2711, 0.0447, 0.196], ["H", "4e", 0.1923, 0.5105, 0.2048], ["H", "4e", 0.2194, 0.6302, 0.1401], ["H", "4e", 0.249, 0.2195, 0.2597], ["H", "4e", 0.249, 0.5702, 0.4159], ["H", "4e", 0.2988, 0.5756, 0.8234], ["H", "4e", 0.3013, 0.6809, 0.9109]], "relaxed_in": "r²SCAN+rVV10", "starting_structure": "a measured one from the Crystallography Open Database"}, "ground_state": {"method": "r²SCAN+rVV10", "program": "dft", "energy_above_hull_meV_per_atom": 153, "magnetic_order": "none"}, "notes_on_the_results": {"notes": ["Without the coupling, neither edge is a threefold level that lies clear of the other bands, so no split-off energy is given.", "The remaining notes are on the crystal's structure and ground state.", "Its volume ends 5% smaller than in the measured structure from which it began. The calculation leaves out thermal and zero-point expansion."]}, "run_times": {"this_property": ["r²SCAN single point, 2 runs (80 atoms): 7 s (12 k-points) and 24 s (54 k-points) on 16 vCPUs (AMD EPYC).", "r²SCAN single point with band energies, 3 runs (80 atoms, 12 k-points): from 13 s (bands at 10 k-points) to 43 s (bands at 60 k-points) on 16 vCPUs (AMD EPYC), summing to 74 s.", "r²SCAN+SOC single point with band energies (80 atoms, 12 k-points, with a search for the band edges over many further k-points): 43 s on 16 vCPUs (AMD EPYC).", "Together these used 39 vCPU-minutes."]}}